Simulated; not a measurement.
{"material": "TaPd₂ on Si(110)", "family": "metallic compounds on silicon and germanium", "design": {"semiconductor": "Si", "face": "(110)", "contact": "TaPd2"}, "name": "TaPd₂ on Si(110)", "semiconductor": "Si", "semiconductor_face": "(110)", "contact": "TaPd2", "contact_structure": "relaxed from COD 1523675", "contact_space_group": "Immm", "spin": "none, so any magnetic order is left out", "terminating_element": null, "segregated_element": null, "method": "Periodic cells of alternating semiconductor and contact, each with two interfaces and its own orientation of the contact, which takes the strain. The learned potential PET-MAD chose each cell's endings and arrangement. Our DFT code then relaxed all but the semiconductor's middle in r²SCAN (PAW, 480 eV). A barrier joins r²SCAN's Fermi level to the bulk's HSE06 band edges through the electrostatic potential in that middle, with spin–orbit coupling in the valence edge. It and the interface energy are means of the cell's two interfaces. The interface energy is against the bulk semiconductor and the strained contact, whose strain energy is the learned potential's, at the chemical potentials given, which are in the middle of any range that is left free, and against the pure element for any added atoms. That with no reservoir has each cell at the potentials that favour it least, of those that the two crystals allow. A relaxation has settled once its forces are under 0.12 eV/Å and the next step promises under 0.03 eV, or once they are under 0.35 eV/Å and two steps have gained under 0.03 eV.", "check_against_measurements": {"summary": "This method failed its comparison with measurements on such contacts. Against published barriers of 12 compound contacts on Si and Ge, half of them sputtered nitrides and most with one reading, it was 0.30 eV off (root mean square). The difference between two contacts was 0.36 eV off, which is worse than the 0.26 eV of predicting none, and had the right sign in only 7 of 18 pairs that differ by 0.2 eV or more. Three of the nitrides, including the worst miss, had an amorphous layer at the interface, which the calculation lacks, but it fails without them too. SiGe and interface energies are unchecked. So these values are this method's, and aren't known to be a real contact's.", "properties": {}}, "notes": ["every interface is clean and at 0 K; the search lets the outer 3 to 4 Å of each crystal mix, which for a reactive metal can take up most or all of the contact, as that may be only 11 Å thick", "the search is short and can miss the lowest arrangement, and the barriers have no image lowering or band bending", "the k-mesh is shifted to leave out the zone's centre, so states at a band's very edge aren't sampled; a negative barrier means that the Fermi level lies in the band, and its size is rough", "VASP supplied the band edges' small steps from the k-mesh to the true extrema, and the spin–orbit shift"], "caution": "Some of these results are doubtful; see the notes after them.", "electron_barrier_eV": 0.55, "hole_barrier_eV": 0.57, "hse06_band_gap_eV": 1.12, "interface_energy_J_per_m2": -0.05, "interface_energy_with_no_reservoir_J_per_m2": 0.57, "values_are": "means over the cells", "cells_without_a_result": 0, "barrier_standard_error_eV": 0.08, "barrier_standard_error_is": "from the difference between a cell's two interfaces", "chemical_potentials_against_the_elements_eV": {"Si": 0.0, "Ta": -0.7, "Pd": -0.35}, "cells": [{"contact_face": "(011)", "contact_strains_percent": [1.1, -3.1], "area_angstrom2": 104.6, "formula": "Pd66Si137Ta24", "electron_barrier_eV": 0.44, "hole_barrier_eV": 0.68, "interface_energy_J_per_m2": 0.01, "depth_of_the_deepest_atom_whose_bonding_differs_from_the_bulks_angstrom": 3.8, "k_mesh": [4, 2, 1], "largest_force_eV_per_angstrom": 0.06, "relaxation_settled": true, "thickest_mixed_layer_angstrom": 2.4, "contact_atoms": 90, "contact_atoms_over_3.6_angstrom_from_the_semiconductors": 40, "structure_from_the_learned_potential": {"lattice_angstrom": [[-7.693, 5.44, 0.0], [-3.846, -10.879, 0.0], [1.585, -5.858, 38.362]], "species": ["Ta", "Ta", "Ta", "Ta", "Ta", "Ta", "Ta", "Ta", "Pd", "Pd", "Pd", "Pd", "Pd", "Pd", "Pd", "Pd", "Pd", "Pd", "Pd", "Pd", "Pd", "Pd", "Pd", "Pd", "Si", "Si", "Si", "Si", "Si", "Si", "Si", "Si", "Pd", "Si", "Si", "Si", "Si", "Si", "Si", "Si", "Si", "Si", "Si", "Si", "Si", "Si", "Si", "Si", "Si", "Si", "Si", "Si", "Si", "Si", "Si", "Si", "Si", "Si", "Si", "Si", "Si", "Si", "Si", "Si", "Si", "Si", "Si", "Si", "Si", "Si", "Si", "Si", "Si", "Si", "Si", "Si", "Si", "Si", "Si", "Si", "Si", "Si", "Si", "Si", "Si", "Si", "Si", "Si", "Si", "Si", "Si", "Si", "Si", "Si", "Si", "Si", "Si", "Si", "Si", "Si", "Si", "Si", "Si", "Si", "Si", "Si", "Si", "Si", "Si", "Si", "Si", "Si", "Si", "Si", "Si", "Si", "Si", "Si", "Si", "Si", "Si", "Si", "Si", "Si", "Si", "Si", "Si", "Si", "Si", "Si", "Si", "Si", "Si", "Si", "Si", "Si", "Si", "Si", "Si", "Si", "Si", "Si", "Si", "Si", "Si", "Si", "Si", "Si", "Si", "Si", "Si", "Si", "Si", "Pd", "Pd", "Si", "Si", "Si", "Si", "Si", "Si", "Si", "Si", "Pd", "Pd", "Pd", "Pd", "Pd", "Pd", "Pd", "Si", "Pd", "Pd", "Pd", "Pd", "Pd", "Pd", "Pd", "Pd", "Ta", "Ta", "Ta", "Ta", "Ta", "Ta", "Ta", "Ta", "Pd", "Pd", "Pd", "Pd", "Pd", "Pd", "Pd", "Pd", "Pd", "Pd", "Pd", "Pd", "Pd", "Pd", "Pd", "Pd", "Ta", "Ta", "Ta", "Ta", "Ta", "Ta", "Ta", "Ta", "Pd", "Pd", "Pd", "Pd", "Pd", "Pd", "Pd", "Pd", "Pd", "Pd", "Pd", "Pd", "Pd", "Pd", "Pd", "Pd"], "cartesian_positions_angstrom": [[-6.603, -4.109, -16.611], [-2.738, -6.84, -16.588], [-3.71, -9.567, -16.589], [-1.759, -4.08, -16.591], [-7.56, -6.831, -16.573], [-4.651, 1.32, -16.565], [-0.802, -1.398, -16.567], [-5.613, -1.399, -16.544], [-4.24, -4.754, -15.489], [-9.078, -4.812, -15.418], [-2.292, 0.595, -15.41], [-5.2, -7.554, -15.395], [-8.067, -2.131, -15.377], [-7.099, 0.67, -15.383], [-3.268, -2.118, -15.35], [-6.178, 3.346, -15.337], [-9.514, -0.126, -14.219], [-3.751, 2.572, -14.13], [-6.697, -5.57, -14.058], [-10.532, -2.862, -14.0], [-4.71, -0.18, -13.965], [-5.73, -2.894, -13.963], [-8.615, 2.589, -13.939], [-7.624, 5.249, -13.784], [-4.139, -6.266, -13.729], [-7.05, -0.85, -13.591], [-5.143, -9.118, -13.568], [-9.018, -6.275, -13.56], [-8.094, -3.644, -13.544], [-2.32, -0.824, -13.531], [-6.013, 1.768, -13.528], [-3.183, -3.691, -13.514], [-4.782, -4.744, -11.996], [-7.723, 4.109, -11.642], [-9.405, -2.803, -11.628], [-7.772, -6.84, -11.597], [-3.759, -1.119, -11.55], [-5.662, -2.516, -11.529], [-1.981, -2.726, -11.529], [-5.836, -8.237, -11.509], [-3.81, -7.022, -11.471], [-7.651, -1.273, -11.38], [-5.875, 2.695, -11.373], [-9.597, -4.121, -9.679], [-0.014, 0.0, -9.679], [-7.68, -5.448, -9.67], [-5.75, -4.088, -9.662], [-3.816, -5.464, -9.627], [-1.94, -4.068, -9.595], [-1.911, 1.368, -9.562], [-3.815, 0.066, -9.556], [-7.702, 0.069, -9.509], [-5.767, 1.35, -9.502], [-9.615, -2.752, -7.731], [-7.689, 4.106, -7.718], [-5.756, -2.726, -7.714], [-7.676, -6.777, -7.707], [-3.841, -1.364, -7.691], [-1.915, -2.7, -7.686], [-5.76, -8.137, -7.668], [-3.829, -6.811, -7.684], [-7.698, -1.389, -7.674], [-5.762, 2.76, -7.646], [-5.76, -4.081, -5.778], [-5.768, 1.362, -5.758], [-1.912, -4.076, -5.771], [-5.769, -9.519, -5.764], [-9.616, -4.082, -5.778], [-3.849, 0.002, -5.769], [-7.687, -5.431, -5.772], [-0.002, 0.003, -5.776], [-3.833, -5.435, -5.77], [-7.689, -0.006, -5.765], [-3.846, -1.36, -3.846], [-7.693, -6.8, -3.846], [-7.693, 4.08, -3.846], [-3.846, -6.8, -3.846], [-7.693, -1.36, -3.846], [-5.77, -8.159, -3.846], [-5.77, -2.72, -3.846], [-9.616, -2.72, -3.846], [-1.923, -2.72, -3.846], [-5.77, 2.72, -3.846], [-5.77, -9.519, -1.923], [-5.77, -4.08, -1.923], [-9.616, -4.08, -1.923], [-1.923, -4.08, -1.923], [-5.77, 1.36, -1.923], [-3.846, -5.44, -1.923], [-3.846, 0.0, -1.923], [-7.693, 0.0, -1.923], [0.0, 0.0, -1.923], [-7.693, -5.44, -1.923], [-3.846, -6.8, 0.0], [-3.846, -1.36, 0.0], [-7.693, -1.36, 0.0], [-7.693, 4.08, 0.0], [-7.693, -6.8, 0.0], [-1.923, -2.72, 0.0], [-5.77, -8.159, 0.0], [-5.77, 2.72, 0.0], [-9.616, -2.72, 0.0], [-5.77, -2.72, 0.0], [-1.923, -4.08, 1.923], [-5.77, -9.519, 1.923], [-5.77, 1.36, 1.923], [-9.616, -4.08, 1.923], [-5.77, -4.08, 1.923], [0.0, 0.0, 1.923], [-3.846, -5.44, 1.923], [-7.693, -5.44, 1.923], [-7.693, 0.0, 1.923], [-3.846, 0.0, 1.923], [-7.693, 4.08, 3.846], [-3.846, -6.8, 3.846], [-7.693, -6.8, 3.846], [-7.693, -1.36, 3.846], [-3.846, -1.36, 3.846], [-9.616, -2.72, 3.846], [-1.923, -2.72, 3.846], [-5.77, -2.72, 3.846], [-5.77, 2.72, 3.846], [-5.77, -8.159, 3.846], [-9.618, -4.071, 5.793], [-1.934, -4.114, 5.742], [-5.76, -4.043, 5.812], [-5.776, 1.326, 5.734], [-5.78, -9.53, 5.769], [-7.702, -0.028, 5.788], [-0.008, 0.023, 5.747], [-3.853, -0.016, 5.778], [-7.673, -5.407, 5.752], [-3.864, -5.44, 5.765], [-5.77, 2.792, 7.551], [-7.737, 4.025, 7.592], [-7.656, -6.846, 7.601], [-1.946, -2.724, 7.622], [-3.851, -6.816, 7.692], [-5.748, -8.183, 7.697], [-3.831, -1.354, 7.746], [-7.708, -1.35, 7.757], [-9.614, -2.741, 7.768], [-5.789, -2.688, 7.798], [-5.723, 1.484, 9.429], [-7.7, -5.557, 9.513], [-3.83, 0.16, 9.58], [-3.864, -5.336, 9.556], [-1.924, -4.017, 9.552], [-7.746, 5.192, 9.58], [-7.644, 0.112, 9.629], [-9.678, -4.322, 9.639], [-5.629, -9.506, 9.657], [-5.902, -4.062, 9.754], [-2.888, -7.572, 10.151], [-4.714, -1.833, 10.502], [-6.538, -0.63, 11.612], [-1.274, -0.746, 11.604], [-2.483, -3.096, 11.632], [-5.442, 2.194, 11.648], [-7.258, -3.241, 11.688], [-4.46, -8.676, 11.685], [-8.224, -6.064, 11.736], [-3.514, -6.031, 11.871], [-2.891, 1.102, 11.993], [-9.61, -4.024, 12.098], [-6.682, 4.142, 12.202], [-4.797, -3.993, 12.232], [-7.718, 1.416, 12.266], [-8.713, -1.348, 12.281], [-5.802, -6.807, 12.354], [-3.865, -1.217, 12.582], [-5.334, 0.586, 13.437], [-4.365, -10.248, 13.486], [-8.166, -7.649, 13.498], [-2.437, -4.716, 13.518], [-7.252, -4.764, 13.519], [-6.28, -2.044, 13.58], [-1.447, -2.06, 13.57], [-3.399, -7.579, 13.633], [-9.692, -5.525, 14.686], [-7.784, -0.047, 14.734], [-6.8, 2.654, 14.727], [-4.891, -5.501, 14.729], [-5.847, -8.27, 14.746], [-8.735, -2.805, 14.769], [-3.914, -2.759, 14.802], [-2.964, -0.061, 14.796], [-3.461, -9.029, 15.92], [-7.312, -6.28, 15.853], [-0.572, -0.817, 15.9], [-4.44, 1.893, 15.896], [-1.536, -3.528, 15.916], [-5.401, -0.793, 15.916], [-2.491, -6.239, 15.883], [-6.346, -3.557, 15.902], [-8.771, -4.292, 17.081], [-4.925, -6.993, 17.056], [-5.892, 3.9, 17.077], [-2.051, 1.172, 17.107], [-6.86, 1.184, 17.089], [-3.012, -1.543, 17.119], [-7.815, -1.55, 17.074], [-3.97, -4.281, 17.095], [-7.354, -7.728, 18.248], [-11.197, -5.017, 18.275], [-4.477, 0.433, 18.272], [-8.314, 3.145, 18.26], [-5.429, -2.306, 18.253], [-9.273, 0.419, 18.264], [-6.384, -5.034, 18.258], [-10.231, -2.296, 18.23], [-4.961, -8.464, 19.438], [-8.806, -5.762, 19.457], [-2.08, -0.321, 19.449], [-5.926, 2.4, 19.443], [-3.034, -3.054, 19.449], [-6.882, -0.33, 19.44], [-3.992, -5.777, 19.452], [-7.832, -3.041, 19.428], [-10.268, -3.735, 20.582], [-6.42, -6.484, 20.645], [-7.399, 4.38, 20.615], [-3.548, 1.68, 20.61], [-8.352, 1.665, 20.618], [-4.507, -1.066, 20.616], [-9.307, -1.065, 20.626], [-5.451, -3.767, 20.618]]}, "structure_relaxed_in_r2scan": {"lattice_angstrom": [[-7.693, 5.44, 0.0], [-3.846, -10.879, 0.0], [1.563, -5.849, 38.412]], "species": ["Ta", "Ta", "Ta", "Ta", "Ta", "Ta", "Ta", "Ta", "Pd", "Pd", "Pd", "Pd", "Pd", "Pd", "Pd", "Pd", "Pd", "Pd", "Pd", "Pd", "Pd", "Pd", "Pd", "Pd", "Si", "Si", "Si", "Si", "Si", "Si", "Si", "Si", "Pd", "Si", "Si", "Si", "Si", "Si", "Si", "Si", "Si", "Si", "Si", "Si", "Si", "Si", "Si", "Si", "Si", "Si", "Si", "Si", "Si", "Si", "Si", "Si", "Si", "Si", "Si", "Si", "Si", "Si", "Si", "Si", "Si", "Si", "Si", "Si", "Si", "Si", "Si", "Si", "Si", "Si", "Si", "Si", "Si", "Si", "Si", "Si", "Si", "Si", "Si", "Si", "Si", "Si", "Si", "Si", "Si", "Si", "Si", "Si", "Si", "Si", "Si", "Si", "Si", "Si", "Si", "Si", "Si", "Si", "Si", "Si", "Si", "Si", "Si", "Si", "Si", "Si", "Si", "Si", "Si", "Si", "Si", "Si", "Si", "Si", "Si", "Si", "Si", "Si", "Si", "Si", "Si", "Si", "Si", "Si", "Si", "Si", "Si", "Si", "Si", "Si", "Si", "Si", "Si", "Si", "Si", "Si", "Si", "Si", "Si", "Si", "Si", "Si", "Si", "Si", "Si", "Si", "Si", "Si", "Si", "Pd", "Pd", "Si", "Si", "Si", "Si", "Si", "Si", "Si", "Si", "Pd", "Pd", "Pd", "Pd", "Pd", "Pd", "Pd", "Si", "Pd", "Pd", "Pd", "Pd", "Pd", "Pd", "Pd", "Pd", "Ta", "Ta", "Ta", "Ta", "Ta", "Ta", "Ta", "Ta", "Pd", "Pd", "Pd", "Pd", "Pd", "Pd", "Pd", "Pd", "Pd", "Pd", "Pd", "Pd", "Pd", "Pd", "Pd", "Pd", "Ta", "Ta", "Ta", "Ta", "Ta", "Ta", "Ta", "Ta", "Pd", "Pd", "Pd", "Pd", "Pd", "Pd", "Pd", "Pd", "Pd", "Pd", "Pd", "Pd", "Pd", "Pd", "Pd", "Pd"], "cartesian_positions_angstrom": [[-6.59, -4.1, -16.633], [-2.714, -6.833, -16.606], [-3.699, -9.556, -16.602], [-1.756, -4.069, -16.618], [-7.55, -6.837, -16.607], [-4.645, 1.341, -16.59], [-0.806, -1.389, -16.608], [-5.611, -1.373, -16.558], [-4.222, -4.75, -15.504], [-9.074, -4.813, -15.437], [-2.3, 0.599, -15.425], [-5.192, -7.551, -15.422], [-8.062, -2.117, -15.404], [-7.11, 0.674, -15.394], [-3.272, -2.106, -15.379], [-6.177, 3.361, -15.37], [-9.525, -0.112, -14.221], [-3.758, 2.591, -14.177], [-6.688, -5.555, -14.108], [-10.534, -2.884, -14.03], [-4.718, -0.173, -13.953], [-5.726, -2.886, -13.972], [-8.616, 2.608, -13.98], [-7.631, 5.256, -13.77], [-4.126, -6.283, -13.744], [-7.066, -0.841, -13.602], [-5.162, -9.1, -13.585], [-8.977, -6.272, -13.594], [-8.103, -3.631, -13.568], [-2.321, -0.834, -13.569], [-6.023, 1.788, -13.551], [-3.186, -3.664, -13.532], [-4.796, -4.752, -12.032], [-7.736, 4.099, -11.617], [-9.42, -2.8, -11.639], [-7.808, -6.883, -11.554], [-3.769, -1.136, -11.553], [-5.663, -2.525, -11.484], [-1.997, -2.737, -11.526], [-5.826, -8.23, -11.499], [-3.821, -6.988, -11.433], [-7.648, -1.295, -11.38], [-5.9, 2.662, -11.368], [-9.606, -4.114, -9.682], [-0.018, -0.003, -9.663], [-7.688, -5.455, -9.662], [-5.75, -4.099, -9.653], [-3.817, -5.468, -9.588], [-1.945, -4.07, -9.589], [-1.912, 1.37, -9.55], [-3.811, 0.054, -9.556], [-7.713, 0.056, -9.51], [-5.771, 1.327, -9.494], [-9.618, -2.758, -7.729], [-7.693, 4.102, -7.711], [-5.757, -2.736, -7.713], [-7.678, -6.783, -7.704], [-3.846, -1.368, -7.691], [-1.919, -2.703, -7.683], [-5.756, -8.135, -7.661], [-3.825, -6.814, -7.666], [-7.703, -1.398, -7.678], [-5.764, 2.754, -7.651], [-5.762, -4.081, -5.776], [-5.771, 1.36, -5.759], [-1.914, -4.078, -5.769], [-5.772, -9.522, -5.763], [-9.616, -4.085, -5.778], [-3.851, -0.0, -5.771], [-7.688, -5.435, -5.772], [-0.002, 0.002, -5.772], [-3.834, -5.435, -5.763], [-7.69, -0.01, -5.769], [-3.846, -1.36, -3.846], [-7.693, -6.8, -3.846], [-7.693, 4.08, -3.846], [-3.846, -6.8, -3.846], [-7.693, -1.36, -3.846], [-5.77, -8.159, -3.846], [-5.77, -2.72, -3.846], [-9.616, -2.72, -3.846], [-1.923, -2.72, -3.846], [-5.77, 2.72, -3.846], [-5.77, -9.519, -1.923], [-5.77, -4.08, -1.923], [-9.616, -4.08, -1.923], [-1.923, -4.08, -1.923], [-5.77, 1.36, -1.923], [-3.846, -5.44, -1.923], [-3.846, 0.0, -1.923], [-7.693, 0.0, -1.923], [0.0, 0.0, -1.923], [-7.693, -5.44, -1.923], [-3.846, -6.8, 0.0], [-3.846, -1.36, 0.0], [-7.693, -1.36, 0.0], [-7.693, 4.08, 0.0], [-7.693, -6.8, 0.0], [-1.923, -2.72, 0.0], [-5.77, -8.159, 0.0], [-5.77, 2.72, 0.0], [-9.616, -2.72, 0.0], [-5.77, -2.72, 0.0], [-1.923, -4.08, 1.923], [-5.77, -9.519, 1.923], [-5.77, 1.36, 1.923], [-9.616, -4.08, 1.923], [-5.77, -4.08, 1.923], [0.0, 0.0, 1.923], [-3.846, -5.44, 1.923], [-7.693, -5.44, 1.923], [-7.693, 0.0, 1.923], [-3.846, 0.0, 1.923], [-7.693, 4.08, 3.846], [-3.846, -6.8, 3.846], [-7.693, -6.8, 3.846], [-7.693, -1.36, 3.846], [-3.846, -1.36, 3.846], [-9.616, -2.72, 3.846], [-1.923, -2.72, 3.846], [-5.77, -2.72, 3.846], [-5.77, 2.72, 3.846], [-5.77, -8.159, 3.846], [-9.61, -4.063, 5.791], [-1.937, -4.11, 5.74], [-5.753, -4.042, 5.804], [-5.774, 1.33, 5.738], [-5.775, -9.528, 5.769], [-7.702, -0.021, 5.782], [0.001, 0.028, 5.745], [-3.848, -0.01, 5.775], [-7.665, -5.4, 5.749], [-3.864, -5.435, 5.746], [-5.755, 2.816, 7.536], [-7.732, 4.032, 7.581], [-7.641, -6.826, 7.6], [-1.943, -2.721, 7.614], [-3.851, -6.803, 7.652], [-5.741, -8.178, 7.69], [-3.828, -1.348, 7.731], [-7.69, -1.355, 7.732], [-9.62, -2.722, 7.75], [-5.771, -2.703, 7.786], [-5.713, 1.519, 9.419], [-7.7, -5.511, 9.504], [-3.832, 0.179, 9.563], [-3.831, -5.375, 9.527], [-1.911, -4.034, 9.527], [-7.719, 5.197, 9.57], [-7.608, 0.134, 9.564], [-9.674, -4.291, 9.582], [-5.602, -9.511, 9.646], [-5.858, -4.068, 9.761], [-2.844, -7.556, 10.222], [-4.734, -1.81, 10.503], [-6.613, -0.661, 11.594], [-1.27, -0.773, 11.593], [-2.43, -3.119, 11.636], [-5.42, 2.171, 11.664], [-7.244, -3.258, 11.722], [-4.469, -8.69, 11.683], [-8.182, -6.07, 11.744], [-3.533, -6.014, 11.91], [-2.937, 1.054, 11.96], [-9.576, -4.038, 12.109], [-6.658, 4.135, 12.157], [-4.778, -3.956, 12.238], [-7.694, 1.394, 12.294], [-8.736, -1.362, 12.368], [-5.802, -6.82, 12.348], [-3.865, -1.24, 12.598], [-5.32, 0.564, 13.456], [-4.371, -10.27, 13.475], [-8.156, -7.655, 13.5], [-2.434, -4.712, 13.538], [-7.241, -4.783, 13.554], [-6.289, -2.045, 13.6], [-1.421, -2.062, 13.591], [-3.422, -7.613, 13.64], [-9.703, -5.553, 14.696], [-7.779, -0.03, 14.763], [-6.798, 2.654, 14.749], [-4.907, -5.528, 14.742], [-5.851, -8.26, 14.771], [-8.752, -2.822, 14.8], [-3.924, -2.788, 14.819], [-2.956, -0.047, 14.823], [-3.478, -9.039, 15.932], [-7.325, -6.283, 15.877], [-0.589, -0.815, 15.932], [-4.448, 1.905, 15.91], [-1.545, -3.526, 15.945], [-5.401, -0.795, 15.926], [-2.5, -6.249, 15.877], [-6.351, -3.563, 15.927], [-8.781, -4.296, 17.101], [-4.936, -6.994, 17.083], [-5.911, 3.9, 17.115], [-2.063, 1.187, 17.128], [-6.868, 1.194, 17.115], [-3.024, -1.541, 17.129], [-7.822, -1.551, 17.08], [-3.979, -4.286, 17.112], [-7.37, -7.715, 18.289], [-11.207, -4.997, 18.299], [-4.48, 0.439, 18.29], [-8.322, 3.152, 18.298], [-5.432, -2.306, 18.275], [-9.276, 0.402, 18.273], [-6.393, -5.031, 18.283], [-10.234, -2.298, 18.257], [-4.968, -8.457, 19.469], [-8.82, -5.753, 19.481], [-2.083, -0.316, 19.466], [-5.93, 2.4, 19.47], [-3.037, -3.059, 19.457], [-6.88, -0.325, 19.451], [-3.998, -5.772, 19.468], [-7.836, -3.034, 19.446], [-10.277, -3.715, 20.615], [-6.435, -6.476, 20.675], [-7.404, 4.388, 20.647], [-3.558, 1.679, 20.637], [-8.361, 1.656, 20.639], [-4.51, -1.058, 20.637], [-9.319, -1.054, 20.648], [-5.462, -3.761, 20.648]]}}, {"contact_face": "(001)", "contact_strains_percent": [0.4, -5.6], "area_angstrom2": 41.8, "formula": "Pd36Si54Ta12", "electron_barrier_eV": 0.44, "hole_barrier_eV": 0.68, "interface_energy_J_per_m2": -0.18, "depth_of_the_deepest_atom_whose_bonding_differs_from_the_bulks_angstrom": 3.8, "k_mesh": [4, 4, 1], "largest_force_eV_per_angstrom": 0.082, "relaxation_settled": true, "thickest_mixed_layer_angstrom": 3.0, "contact_atoms": 48, "contact_atoms_over_3.6_angstrom_from_the_semiconductors": 24, "structure_from_the_learned_potential": {"lattice_angstrom": [[3.846, 5.44, 0.0], [-3.846, 5.44, 0.0], [2.107, 1.013, 41.836]], "species": ["Ta", "Ta", "Ta", "Ta", "Pd", "Pd", "Pd", "Pd", "Si", "Si", "Si", "Pd", "Pd", "Pd", "Pd", "Pd", "Si", "Pd", "Si", "Si", "Si", "Si", "Si", "Si", "Si", "Si", "Si", "Si", "Si", "Si", "Si", "Si", "Si", "Si", "Si", "Si", "Si", "Si", "Si", "Si", "Si", "Si", "Si", "Si", "Si", "Si", "Si", "Si", "Si", "Si", "Si", "Si", "Si", "Si", "Si", "Si", "Si", "Si", "Si", "Si", "Si", "Si", "Si", "Si", "Si", "Pd", "Pd", "Si", "Si", "Si", "Pd", "Pd", "Pd", "Pd", "Pd", "Pd", "Pd", "Pd", "Ta", "Ta", "Ta", "Ta", "Pd", "Pd", "Pd", "Pd", "Pd", "Pd", "Pd", "Pd", "Ta", "Ta", "Ta", "Ta", "Pd", "Pd", "Pd", "Pd", "Pd", "Pd", "Pd", "Pd"], "cartesian_positions_angstrom": [[1.869, 5.633, -17.713], [1.868, 2.848, -17.65], [-1.963, 3.067, -17.624], [-1.988, 5.698, -17.407], [0.199, 6.957, -16.123], [-0.286, 9.723, -16.044], [-0.46, 1.66, -15.925], [0.643, 4.2, -15.637], [-1.702, 4.265, -15.149], [-2.023, 7.303, -15.104], [2.0, 5.779, -14.484], [1.268, 8.011, -13.809], [-3.233, 5.566, -13.665], [-0.476, 5.852, -13.546], [-1.274, 8.892, -13.439], [0.003, 2.764, -13.073], [-1.978, 7.048, -12.058], [2.068, 5.814, -12.082], [0.208, 9.687, -11.688], [-0.04, 4.571, -11.613], [-1.804, 2.811, -11.456], [-1.932, 6.771, -9.692], [-0.004, 10.855, -9.621], [1.967, 6.854, -9.552], [0.028, 5.512, -9.498], [-1.927, 8.161, -7.757], [-0.006, 9.508, -7.699], [0.022, 4.086, -7.652], [-1.905, 2.761, -7.638], [-1.925, 6.804, -5.8], [1.933, 6.799, -5.754], [-3.846, 5.436, -5.774], [0.006, 5.456, -5.749], [0.0, 9.519, -3.846], [0.0, 4.08, -3.846], [1.923, 2.72, -3.846], [-1.923, 2.72, -3.846], [-1.923, 6.8, -1.923], [1.923, 6.8, -1.923], [-3.846, 5.44, -1.923], [0.0, 5.44, -1.923], [0.0, 9.519, 0.0], [0.0, 4.08, 0.0], [-1.923, 8.159, 0.0], [-1.923, 2.72, 0.0], [-1.923, 6.8, 1.923], [1.923, 6.8, 1.923], [-3.846, 5.44, 1.923], [0.0, 5.44, 1.923], [0.0, 9.519, 3.846], [0.0, 4.08, 3.846], [-1.923, 8.159, 3.846], [-1.923, 2.72, 3.846], [-1.94, 6.802, 5.77], [1.934, 6.769, 5.732], [-3.842, 5.408, 5.81], [-0.011, 5.461, 5.76], [-1.909, 2.735, 7.599], [1.886, 2.739, 7.682], [0.002, 9.472, 7.761], [-0.017, 4.132, 7.723], [2.161, 6.884, 9.524], [-0.018, 5.646, 9.619], [-2.053, 6.903, 9.676], [0.062, 10.666, 9.803], [-0.102, 3.285, 10.328], [1.833, 5.235, 11.224], [-1.486, 5.103, 11.718], [-1.826, 8.211, 11.752], [2.058, 7.789, 11.846], [0.3, 9.432, 12.044], [0.221, 1.248, 12.63], [0.014, 6.736, 12.686], [0.149, 3.928, 12.976], [2.143, 5.329, 14.246], [-1.852, 5.312, 14.269], [-1.871, 2.602, 14.268], [-1.716, 8.046, 14.292], [0.134, 1.283, 15.65], [0.131, 6.636, 15.668], [0.136, 3.961, 15.688], [0.127, 9.407, 15.744], [-1.783, 8.042, 17.102], [2.063, 5.331, 17.104], [-1.798, 2.602, 17.093], [-1.797, 5.329, 17.099], [0.131, 3.964, 18.551], [0.131, 6.686, 18.554], [0.134, 9.409, 18.557], [0.134, 1.249, 18.545], [-1.786, 5.325, 19.976], [-1.788, 8.045, 19.974], [2.048, 5.327, 19.968], [-1.797, 2.603, 19.974], [0.132, 3.959, 21.386], [0.13, 6.692, 21.417], [0.133, 9.414, 21.387], [0.136, 1.243, 21.365], [-1.783, 5.328, 22.868], [-1.807, 8.042, 22.88], [2.049, 5.333, 22.86], [-1.776, 2.601, 22.868]]}, "structure_relaxed_in_r2scan": {"lattice_angstrom": [[3.846, 5.44, 0.0], [-3.846, 5.44, 0.0], [2.146, 1.033, 41.904]], "species": ["Ta", "Ta", "Ta", "Ta", "Pd", "Pd", "Pd", "Pd", "Si", "Si", "Si", "Pd", "Pd", "Pd", "Pd", "Pd", "Si", "Pd", "Si", "Si", "Si", "Si", "Si", "Si", "Si", "Si", "Si", "Si", "Si", "Si", "Si", "Si", "Si", "Si", "Si", "Si", "Si", "Si", "Si", "Si", "Si", "Si", "Si", "Si", "Si", "Si", "Si", "Si", "Si", "Si", "Si", "Si", "Si", "Si", "Si", "Si", "Si", "Si", "Si", "Si", "Si", "Si", "Si", "Si", "Si", "Pd", "Pd", "Si", "Si", "Si", "Pd", "Pd", "Pd", "Pd", "Pd", "Pd", "Pd", "Pd", "Ta", "Ta", "Ta", "Ta", "Pd", "Pd", "Pd", "Pd", "Pd", "Pd", "Pd", "Pd", "Ta", "Ta", "Ta", "Ta", "Pd", "Pd", "Pd", "Pd", "Pd", "Pd", "Pd", "Pd"], "cartesian_positions_angstrom": [[1.83, 5.628, -17.723], [1.846, 2.891, -17.689], [-1.992, 3.01, -17.6], [-2.039, 5.675, -17.514], [0.07, 6.895, -16.194], [-0.324, 9.699, -16.046], [-0.378, 1.629, -16.016], [0.653, 4.179, -15.593], [-1.685, 4.427, -15.219], [-2.048, 7.336, -15.082], [2.014, 5.822, -14.592], [1.317, 8.064, -14.019], [-3.242, 5.592, -13.658], [-0.493, 5.95, -13.564], [-1.233, 8.926, -13.412], [0.026, 2.803, -13.044], [-2.003, 7.068, -12.053], [1.999, 5.885, -12.198], [0.196, 9.776, -11.648], [-0.031, 4.63, -11.647], [-1.858, 2.808, -11.539], [-1.923, 6.752, -9.671], [-0.01, 10.843, -9.555], [1.961, 6.837, -9.584], [0.03, 5.478, -9.483], [-1.917, 8.148, -7.741], [0.006, 9.492, -7.657], [0.022, 4.066, -7.634], [-1.902, 2.731, -7.658], [-1.921, 6.799, -5.795], [1.935, 6.798, -5.757], [-3.842, 5.432, -5.761], [0.01, 5.446, -5.749], [0.0, 9.519, -3.846], [0.0, 4.08, -3.846], [1.923, 2.72, -3.846], [-1.923, 2.72, -3.846], [-1.923, 6.8, -1.923], [1.923, 6.8, -1.923], [-3.846, 5.44, -1.923], [0.0, 5.44, -1.923], [0.0, 9.519, 0.0], [0.0, 4.08, 0.0], [-1.923, 8.159, 0.0], [-1.923, 2.72, 0.0], [-1.923, 6.8, 1.923], [1.923, 6.8, 1.923], [-3.846, 5.44, 1.923], [0.0, 5.44, 1.923], [0.0, 9.519, 3.846], [0.0, 4.08, 3.846], [-1.923, 8.159, 3.846], [-1.923, 2.72, 3.846], [-1.934, 6.798, 5.761], [1.932, 6.775, 5.733], [-3.843, 5.413, 5.797], [-0.004, 5.454, 5.761], [-1.921, 2.745, 7.59], [1.895, 2.726, 7.668], [-0.008, 9.491, 7.74], [-0.012, 4.104, 7.689], [2.124, 6.858, 9.5], [-0.002, 5.63, 9.575], [-2.039, 6.868, 9.653], [0.048, 10.695, 9.766], [-0.16, 3.305, 10.346], [1.833, 5.26, 11.26], [-1.483, 5.096, 11.767], [-1.838, 8.201, 11.742], [2.021, 7.766, 11.83], [0.288, 9.417, 11.942], [0.198, 1.279, 12.654], [0.003, 6.741, 12.733], [0.175, 3.965, 13.007], [2.177, 5.333, 14.242], [-1.875, 5.311, 14.266], [-1.883, 2.614, 14.246], [-1.71, 8.072, 14.297], [0.122, 1.284, 15.688], [0.149, 6.667, 15.698], [0.149, 3.982, 15.695], [0.118, 9.42, 15.763], [-1.789, 8.046, 17.115], [2.051, 5.346, 17.107], [-1.785, 2.626, 17.093], [-1.79, 5.337, 17.093], [0.131, 3.974, 18.579], [0.135, 6.702, 18.573], [0.135, 9.424, 18.572], [0.131, 1.254, 18.574], [-1.773, 5.335, 19.981], [-1.79, 8.063, 19.988], [2.038, 5.34, 19.995], [-1.793, 2.609, 19.991], [0.129, 3.965, 21.425], [0.123, 6.706, 21.419], [0.135, 9.427, 21.404], [0.143, 1.247, 21.394], [-1.772, 5.335, 22.899], [-1.81, 8.062, 22.911], [2.04, 5.334, 22.888], [-1.786, 2.596, 22.89]]}}, {"contact_face": "(001)", "contact_strains_percent": [0.4, -5.6], "area_angstrom2": 62.8, "formula": "Pd49Si72Ta18", "electron_barrier_eV": 0.67, "hole_barrier_eV": 0.44, "interface_energy_J_per_m2": -0.07, "rough_electron_barriers_at_the_semiconductors_upper_and_lower_faces_from_the_field_in_its_middle_eV": [0.58, 0.76], "depth_of_the_deepest_atom_whose_bonding_differs_from_the_bulks_angstrom": 4.0, "k_mesh": [4, 4, 1], "largest_force_eV_per_angstrom": 0.092, "relaxation_settled": true, "thickest_mixed_layer_angstrom": 3.4, "contact_atoms": 67, "contact_atoms_over_3.6_angstrom_from_the_semiconductors": 31, "structure_from_the_learned_potential": {"lattice_angstrom": [[3.846, 5.44, 0.0], [-7.693, 5.44, 0.0], [-2.913, -1.458, 38.269]], "species": ["Ta", "Ta", "Ta", "Ta", "Ta", "Ta", "Pd", "Pd", "Pd", "Pd", "Si", "Pd", "Si", "Si", "Pd", "Si", "Pd", "Pd", "Pd", "Si", "Pd", "Pd", "Si", "Si", "Pd", "Si", "Si", "Si", "Si", "Si", "Si", "Si", "Si", "Si", "Si", "Si", "Si", "Si", "Si", "Si", "Si", "Si", "Si", "Si", "Si", "Si", "Si", "Si", "Si", "Si", "Si", "Si", "Si", "Si", "Si", "Si", "Si", "Si", "Si", "Si", "Si", "Si", "Si", "Si", "Si", "Si", "Si", "Si", "Si", "Si", "Si", "Si", "Si", "Si", "Si", "Si", "Si", "Si", "Si", "Si", "Si", "Si", "Si", "Si", "Si", "Pd", "Pd", "Pd", "Si", "Si", "Pd", "Pd", "Si", "Pd", "Si", "Pd", "Si", "Pd", "Pd", "Pd", "Pd", "Pd", "Pd", "Ta", "Ta", "Ta", "Ta", "Ta", "Ta", "Pd", "Pd", "Pd", "Pd", "Pd", "Pd", "Pd", "Pd", "Pd", "Pd", "Pd", "Pd", "Ta", "Ta", "Ta", "Ta", "Ta", "Ta", "Pd", "Pd", "Pd", "Pd", "Pd", "Pd", "Pd", "Pd", "Pd", "Pd", "Pd", "Pd"], "cartesian_positions_angstrom": [[0.58, 1.864, -14.268], [-4.482, 8.237, -14.25], [-3.262, 4.707, -14.219], [-0.553, 5.412, -14.12], [1.943, 6.301, -14.243], [-5.815, 3.798, -14.102], [-1.399, 3.141, -12.828], [-2.434, 6.9, -12.729], [-5.254, 6.214, -12.606], [-3.965, 10.445, -12.595], [-0.088, 7.93, -12.802], [1.302, 3.542, -12.225], [-0.124, 1.66, -11.455], [-0.973, 5.14, -11.468], [-3.244, 4.505, -11.426], [-4.119, 8.216, -11.427], [1.185, 6.319, -11.656], [-5.795, 3.706, -11.111], [-5.788, 7.213, -9.979], [-7.05, 5.112, -9.716], [-2.346, 6.622, -9.796], [-3.729, 2.531, -9.429], [-4.399, 5.302, -9.52], [0.126, 5.653, -9.436], [2.619, 6.532, -9.39], [-5.757, 8.168, -7.797], [-1.963, 7.961, -7.806], [-1.949, 2.773, -7.734], [0.014, 4.096, -7.694], [-3.811, 9.494, -7.69], [-3.991, 4.082, -7.56], [-1.917, 6.774, -5.776], [-5.779, 6.847, -5.818], [-1.914, 1.384, -5.808], [-3.871, 5.48, -5.71], [0.014, 0.015, -5.784], [0.017, 5.436, -5.758], [-3.846, 4.08, -3.846], [-3.846, 9.519, -3.846], [0.0, 4.08, -3.846], [-1.923, 8.159, -3.846], [1.923, 2.72, -3.846], [-1.923, 2.72, -3.846], [-1.923, 6.8, -1.923], [-5.77, 6.8, -1.923], [-1.923, 1.36, -1.923], [-3.846, 5.44, -1.923], [0.0, 0.0, -1.923], [0.0, 5.44, -1.923], [-3.846, 4.08, 0.0], [-3.846, 9.519, 0.0], [0.0, 4.08, 0.0], [-1.923, 8.159, 0.0], [1.923, 2.72, 0.0], [-1.923, 2.72, 0.0], [-1.923, 6.8, 1.923], [-5.77, 6.8, 1.923], [-1.923, 1.36, 1.923], [-3.846, 5.44, 1.923], [0.0, 0.0, 1.923], [0.0, 5.44, 1.923], [-3.846, 4.08, 3.846], [-3.846, 9.519, 3.846], [0.0, 4.08, 3.846], [-1.923, 8.159, 3.846], [1.923, 2.72, 3.846], [-1.923, 2.72, 3.846], [-1.925, 6.768, 5.746], [-5.769, 6.794, 5.791], [-1.921, 1.371, 5.771], [-3.86, 5.422, 5.81], [-0.003, -0.003, 5.759], [0.014, 5.44, 5.768], [-1.936, 2.784, 7.658], [1.924, 2.685, 7.75], [-1.932, 8.097, 7.667], [-3.842, 9.479, 7.654], [0.018, 4.085, 7.698], [-3.894, 4.077, 7.767], [-1.956, 6.601, 9.483], [-1.894, 1.397, 9.528], [0.03, 0.044, 9.497], [-5.842, 7.106, 9.915], [0.13, 5.35, 9.71], [-3.768, 5.179, 9.897], [-2.043, 10.241, 11.045], [0.733, 3.56, 11.21], [-3.639, 7.569, 11.22], [-4.563, 9.848, 11.528], [-1.592, 2.615, 11.523], [-0.788, 7.106, 11.447], [-3.296, 4.166, 12.112], [-0.992, 4.969, 12.746], [0.232, 1.224, 12.554], [-2.006, 8.643, 12.878], [1.428, 5.873, 12.566], [-5.258, 7.523, 12.965], [-4.18, 9.778, 13.984], [-2.921, 6.405, 13.939], [-5.439, 5.327, 14.005], [-1.677, 2.75, 14.019], [-0.344, 7.264, 14.128], [0.874, 3.624, 14.081], [0.314, 1.305, 15.4], [-1.013, 5.011, 15.538], [1.599, 5.856, 15.463], [-3.555, 4.08, 15.514], [-2.264, 8.566, 15.614], [-4.85, 7.651, 15.612], [-4.204, 9.965, 16.894], [-0.323, 7.232, 16.931], [0.924, 3.602, 16.895], [-5.483, 5.408, 16.927], [-2.91, 6.313, 16.958], [-1.615, 2.685, 16.858], [-4.832, 7.686, 18.399], [-0.989, 4.957, 18.38], [0.296, 1.335, 18.346], [-2.27, 8.587, 18.399], [-3.547, 4.052, 18.375], [1.576, 5.864, 18.356], [-5.469, 5.411, 19.805], [-1.633, 2.681, 19.765], [-4.199, 9.948, 19.778], [-2.91, 6.319, 19.833], [-0.351, 7.23, 19.803], [0.927, 3.59, 19.776], [-4.823, 7.684, 21.226], [-1.0, 4.954, 21.206], [0.303, 1.319, 21.182], [-2.28, 8.602, 21.222], [-3.552, 4.058, 21.232], [1.56, 5.855, 21.181], [-5.448, 5.439, 22.712], [-1.633, 2.638, 22.628], [-4.209, 9.98, 22.662], [-2.921, 6.328, 22.758], [-0.387, 7.225, 22.667], [0.932, 3.575, 22.632]]}, "structure_relaxed_in_r2scan": {"lattice_angstrom": [[3.846, 5.44, 0.0], [-7.693, 5.44, 0.0], [-2.918, -1.424, 38.254]], "species": ["Ta", "Ta", "Ta", "Ta", "Ta", "Ta", "Pd", "Pd", "Pd", "Pd", "Si", "Pd", "Si", "Si", "Pd", "Si", "Pd", "Pd", "Pd", "Si", "Pd", "Pd", "Si", "Si", "Pd", "Si", "Si", "Si", "Si", "Si", "Si", "Si", "Si", "Si", "Si", "Si", "Si", "Si", "Si", "Si", "Si", "Si", "Si", "Si", "Si", "Si", "Si", "Si", "Si", "Si", "Si", "Si", "Si", "Si", "Si", "Si", "Si", "Si", "Si", "Si", "Si", "Si", "Si", "Si", "Si", "Si", "Si", "Si", "Si", "Si", "Si", "Si", "Si", "Si", "Si", "Si", "Si", "Si", "Si", "Si", "Si", "Si", "Si", "Si", "Si", "Pd", "Pd", "Pd", "Si", "Si", "Pd", "Pd", "Si", "Pd", "Si", "Pd", "Si", "Pd", "Pd", "Pd", "Pd", "Pd", "Pd", "Ta", "Ta", "Ta", "Ta", "Ta", "Ta", "Pd", "Pd", "Pd", "Pd", "Pd", "Pd", "Pd", "Pd", "Pd", "Pd", "Pd", "Pd", "Ta", "Ta", "Ta", "Ta", "Ta", "Ta", "Pd", "Pd", "Pd", "Pd", "Pd", "Pd", "Pd", "Pd", "Pd", "Pd", "Pd", "Pd"], "cartesian_positions_angstrom": [[0.614, 1.827, -14.208], [-4.514, 8.2, -14.206], [-3.228, 4.648, -14.179], [-0.575, 5.417, -14.073], [1.924, 6.278, -14.206], [-5.81, 3.75, -14.101], [-1.378, 3.099, -12.795], [-2.472, 6.894, -12.703], [-5.22, 6.152, -12.593], [-3.973, 10.448, -12.56], [-0.103, 7.94, -12.721], [1.294, 3.511, -12.186], [-0.145, 1.658, -11.319], [-0.928, 5.084, -11.431], [-3.194, 4.488, -11.376], [-4.127, 8.217, -11.381], [1.162, 6.31, -11.624], [-5.764, 3.675, -11.109], [-5.781, 7.207, -9.981], [-7.096, 5.102, -9.8], [-2.349, 6.581, -9.702], [-3.749, 2.528, -9.414], [-4.432, 5.286, -9.536], [0.051, 5.655, -9.375], [2.534, 6.46, -9.288], [-5.75, 8.181, -7.799], [-1.961, 8.007, -7.774], [-1.965, 2.78, -7.709], [0.009, 4.072, -7.67], [-3.822, 9.511, -7.717], [-3.983, 4.093, -7.542], [-1.909, 6.784, -5.766], [-5.782, 6.852, -5.823], [-1.92, 1.378, -5.796], [-3.865, 5.502, -5.692], [0.013, 0.009, -5.793], [0.014, 5.442, -5.747], [-3.846, 4.08, -3.846], [-3.846, 9.519, -3.846], [0.0, 4.08, -3.846], [-1.923, 8.159, -3.846], [1.923, 2.72, -3.846], [-1.923, 2.72, -3.846], [-1.923, 6.8, -1.923], [-5.77, 6.8, -1.923], [-1.923, 1.36, -1.923], [-3.846, 5.44, -1.923], [0.0, 0.0, -1.923], [0.0, 5.44, -1.923], [-3.846, 4.08, 0.0], [-3.846, 9.519, 0.0], [0.0, 4.08, 0.0], [-1.923, 8.159, 0.0], [1.923, 2.72, 0.0], [-1.923, 2.72, 0.0], [-1.923, 6.8, 1.923], [-5.77, 6.8, 1.923], [-1.923, 1.36, 1.923], [-3.846, 5.44, 1.923], [0.0, 0.0, 1.923], [0.0, 5.44, 1.923], [-3.846, 4.08, 3.846], [-3.846, 9.519, 3.846], [0.0, 4.08, 3.846], [-1.923, 8.159, 3.846], [1.923, 2.72, 3.846], [-1.923, 2.72, 3.846], [-1.923, 6.77, 5.735], [-5.752, 6.807, 5.791], [-1.903, 1.361, 5.752], [-3.854, 5.42, 5.8], [0.022, 0.002, 5.762], [0.014, 5.454, 5.753], [-1.9, 2.759, 7.635], [1.95, 2.742, 7.719], [-1.913, 8.091, 7.658], [-3.793, 9.502, 7.665], [0.02, 4.112, 7.67], [-3.872, 4.044, 7.735], [-1.951, 6.586, 9.458], [-1.849, 1.362, 9.498], [0.1, 0.051, 9.529], [-5.961, 7.312, 9.906], [0.152, 5.353, 9.685], [-3.648, 5.056, 9.869], [-1.852, 10.593, 11.103], [0.685, 3.614, 11.292], [-3.78, 7.458, 11.2], [-4.482, 9.867, 11.517], [-1.596, 2.581, 11.5], [-0.868, 7.078, 11.472], [-3.259, 4.139, 12.092], [-0.988, 4.976, 12.803], [0.2, 1.234, 12.624], [-2.059, 8.675, 12.783], [1.443, 5.882, 12.603], [-5.263, 7.476, 13.022], [-4.194, 9.72, 13.971], [-2.984, 6.467, 13.895], [-5.467, 5.279, 14.022], [-1.719, 2.773, 14.04], [-0.387, 7.277, 14.134], [0.86, 3.603, 14.108], [0.277, 1.3, 15.432], [-1.045, 5.012, 15.575], [1.563, 5.85, 15.473], [-3.577, 4.079, 15.533], [-2.287, 8.553, 15.632], [-4.872, 7.627, 15.67], [-4.228, 9.954, 16.89], [-0.345, 7.23, 16.939], [0.9, 3.6, 16.902], [-5.51, 5.383, 16.933], [-2.938, 6.304, 16.976], [-1.639, 2.668, 16.872], [-4.858, 7.679, 18.424], [-1.004, 4.95, 18.399], [0.275, 1.328, 18.37], [-2.295, 8.575, 18.419], [-3.568, 4.046, 18.402], [1.561, 5.854, 18.378], [-5.494, 5.402, 19.831], [-1.651, 2.679, 19.79], [-4.211, 9.948, 19.806], [-2.928, 6.307, 19.856], [-0.361, 7.219, 19.819], [0.911, 3.591, 19.804], [-4.84, 7.678, 21.256], [-1.012, 4.95, 21.23], [0.288, 1.323, 21.208], [-2.289, 8.584, 21.247], [-3.574, 4.048, 21.259], [1.556, 5.856, 21.212], [-5.479, 5.436, 22.732], [-1.646, 2.659, 22.666], [-4.212, 9.964, 22.7], [-2.926, 6.318, 22.768], [-0.377, 7.212, 22.705], [0.919, 3.577, 22.683]]}}, {"contact_face": "(001)", "contact_strains_percent": [0.9, -6.0], "area_angstrom2": 83.7, "formula": "Pd67Si99Ta24", "electron_barrier_eV": 0.64, "hole_barrier_eV": 0.48, "interface_energy_J_per_m2": 0.02, "rough_electron_barriers_at_the_semiconductors_upper_and_lower_faces_from_the_field_in_its_middle_eV": [0.97, 0.32], "depth_of_the_deepest_atom_whose_bonding_differs_from_the_bulks_angstrom": 3.9, "k_mesh": [4, 4, 1], "largest_force_eV_per_angstrom": 0.091, "relaxation_settled": true, "thickest_mixed_layer_angstrom": 3.3, "contact_atoms": 91, "contact_atoms_over_3.6_angstrom_from_the_semiconductors": 56, "structure_from_the_learned_potential": {"lattice_angstrom": [[-7.693, 0.0, 0.0], [-3.846, -10.879, 0.0], [3.283, -1.396, 39.217]], "species": ["Ta", "Ta", "Ta", "Ta", "Ta", "Ta", "Ta", "Ta", "Pd", "Pd", "Pd", "Pd", "Pd", "Pd", "Pd", "Pd", "Pd", "Pd", "Pd", "Pd", "Pd", "Pd", "Pd", "Pd", "Si", "Si", "Si", "Si", "Si", "Si", "Pd", "Pd", "Si", "Si", "Si", "Si", "Si", "Si", "Si", "Si", "Si", "Si", "Si", "Si", "Si", "Si", "Si", "Si", "Si", "Si", "Si", "Si", "Si", "Si", "Si", "Si", "Si", "Si", "Si", "Si", "Si", "Si", "Si", "Si", "Si", "Si", "Si", "Si", "Si", "Si", "Si", "Si", "Si", "Si", "Si", "Si", "Si", "Si", "Si", "Si", "Si", "Si", "Si", "Si", "Si", "Si", "Si", "Si", "Si", "Si", "Si", "Si", "Si", "Si", "Si", "Si", "Si", "Si", "Si", "Si", "Si", "Si", "Si", "Si", "Si", "Si", "Si", "Si", "Si", "Si", "Si", "Si", "Pd", "Si", "Si", "Si", "Si", "Si", "Pd", "Pd", "Si", "Si", "Si", "Si", "Si", "Si", "Pd", "Pd", "Pd", "Pd", "Pd", "Pd", "Si", "Si", "Pd", "Pd", "Pd", "Pd", "Pd", "Pd", "Pd", "Pd", "Ta", "Ta", "Ta", "Ta", "Ta", "Ta", "Ta", "Ta", "Pd", "Pd", "Pd", "Pd", "Pd", "Pd", "Pd", "Pd", "Pd", "Pd", "Pd", "Pd", "Pd", "Pd", "Pd", "Pd", "Ta", "Ta", "Ta", "Ta", "Ta", "Ta", "Ta", "Ta", "Pd", "Pd", "Pd", "Pd", "Pd", "Pd", "Pd", "Pd", "Pd", "Pd", "Pd", "Pd", "Pd", "Pd", "Pd", "Pd"], "cartesian_positions_angstrom": [[-7.841, -6.734, -15.56], [-5.439, -2.768, -15.56], [-10.265, -10.744, -15.488], [-6.868, -9.634, -15.487], [-4.5, -5.568, -15.445], [-8.779, -3.938, -15.431], [-3.508, -8.111, -15.463], [-2.086, -1.394, -15.455], [-8.896, -8.729, -14.071], [-4.392, -0.773, -14.067], [-4.72, -10.187, -14.038], [-2.177, -6.0, -14.036], [-7.426, -1.934, -14.02], [-5.856, -7.565, -14.017], [-6.626, -4.75, -14.015], [-3.417, -3.512, -14.015], [-2.114, -1.416, -12.744], [-3.48, -8.08, -12.746], [-6.978, -9.636, -12.289], [-10.154, -10.73, -12.295], [-8.714, -3.983, -12.156], [-4.568, -5.524, -12.08], [-5.693, -2.852, -11.924], [-7.582, -6.653, -11.93], [-2.25, -6.098, -11.644], [-9.083, -8.533, -11.605], [-4.203, -0.963, -11.606], [-3.314, -3.374, -11.601], [-7.732, -1.643, -11.574], [-5.533, -7.858, -11.548], [-3.471, -7.526, -10.078], [-2.002, -1.918, -10.066], [-5.838, -3.957, -9.799], [-7.608, -5.53, -9.799], [-7.681, -0.035, -9.718], [-5.702, -9.461, -9.721], [-9.582, -9.555, -9.545], [-7.625, -10.855, -9.531], [-1.846, -4.208, -9.491], [-3.923, -5.276, -9.493], [-5.775, -2.712, -7.769], [-7.675, -6.792, -7.774], [-5.796, -8.194, -7.702], [-7.655, -1.312, -7.697], [-9.623, -8.113, -7.678], [-3.823, -1.395, -7.655], [-1.86, -2.696, -7.616], [-3.904, -6.814, -7.64], [-9.613, -9.506, -5.765], [-5.778, -9.529, -5.765], [-5.778, -4.052, -5.808], [-1.895, -4.116, -5.743], [-7.666, -5.465, -5.804], [-3.857, -5.408, -5.75], [-3.853, -0.0, -5.756], [0.007, 0.021, -5.759], [-7.693, -6.8, -3.846], [-3.846, -6.8, -3.846], [-3.846, -1.36, -3.846], [-7.693, -1.36, -3.846], [-5.77, -2.72, -3.846], [-1.923, -2.72, -3.846], [-5.77, -8.159, -3.846], [-9.616, -8.159, -3.846], [-5.77, -4.08, -1.923], [-1.923, -4.08, -1.923], [-5.77, -9.519, -1.923], [-9.616, -9.519, -1.923], [-3.846, 0.0, -1.923], [0.0, 0.0, -1.923], [-3.846, -5.44, -1.923], [-7.693, -5.44, -1.923], [-3.846, -1.36, 0.0], [-7.693, -1.36, 0.0], [-3.846, -6.8, 0.0], [-7.693, -6.8, 0.0], [-5.77, -8.159, 0.0], [-9.616, -8.159, 0.0], [-1.923, -2.72, 0.0], [-5.77, -2.72, 0.0], [-5.77, -9.519, 1.923], [-9.616, -9.519, 1.923], [-1.923, -4.08, 1.923], [-5.77, -4.08, 1.923], [-3.846, -5.44, 1.923], [-7.693, -5.44, 1.923], [0.0, 0.0, 1.923], [-3.846, 0.0, 1.923], [-3.846, -6.8, 3.846], [-7.693, -6.8, 3.846], [-7.693, -1.36, 3.846], [-3.846, -1.36, 3.846], [-1.923, -2.72, 3.846], [-5.77, -2.72, 3.846], [-9.616, -8.159, 3.846], [-5.77, -8.159, 3.846], [-1.935, -4.08, 5.799], [-5.762, -4.069, 5.791], [-9.619, -9.507, 5.764], [-5.782, -9.538, 5.774], [-0.001, -0.004, 5.769], [-3.854, -0.014, 5.781], [-7.693, -5.412, 5.752], [-3.855, -5.451, 5.781], [-9.63, -8.068, 7.638], [-3.798, -1.443, 7.661], [-7.713, -1.437, 7.649], [-5.738, -2.803, 7.798], [-7.683, -6.734, 7.684], [-5.822, -8.159, 7.688], [-1.909, -2.843, 7.815], [-3.917, -6.776, 7.74], [-4.674, -5.028, 9.19], [-9.623, -9.658, 9.362], [-3.992, -10.836, 9.509], [-3.79, -0.115, 9.621], [-7.497, -5.459, 9.677], [-5.838, -9.33, 9.765], [-1.8, -3.83, 10.058], [-6.514, -3.239, 10.12], [-3.581, -6.335, 10.785], [-4.154, -3.547, 10.967], [-0.676, -1.846, 10.998], [-5.404, -1.158, 11.138], [-6.847, -7.346, 11.121], [-10.091, -8.427, 11.247], [-8.989, -6.255, 11.597], [-3.013, -1.558, 11.691], [-7.857, -9.461, 11.668], [-4.744, -8.221, 11.851], [-5.588, -5.387, 11.959], [-11.182, -10.768, 12.014], [-2.116, -4.067, 12.487], [-6.476, -3.051, 12.53], [-0.882, -2.061, 13.487], [-4.257, -3.439, 13.507], [-5.858, -10.29, 13.552], [-5.179, -0.748, 13.529], [-3.359, -6.161, 13.519], [-6.887, -7.495, 13.551], [-9.991, -8.781, 13.578], [-7.751, -4.796, 13.662], [-4.61, -8.214, 14.936], [-5.526, -5.476, 14.976], [-7.424, 0.013, 14.962], [-3.085, -1.439, 15.043], [-7.912, -9.56, 15.062], [-6.467, -2.724, 15.153], [-2.164, -4.112, 15.167], [-8.933, -6.795, 15.141], [-5.746, -10.232, 16.437], [-10.115, -8.872, 16.436], [-6.71, -7.493, 16.442], [-4.333, -3.437, 16.489], [-0.936, -2.038, 16.464], [-5.26, -0.684, 16.448], [-3.424, -6.181, 16.463], [-7.652, -4.787, 16.508], [-7.444, -0.032, 17.94], [-7.916, -9.525, 17.934], [-4.569, -8.2, 17.945], [-2.159, -4.12, 17.965], [-6.484, -2.735, 17.982], [-3.11, -1.376, 17.943], [-8.904, -6.84, 17.95], [-5.513, -5.458, 17.983], [-5.28, -0.696, 19.391], [-5.766, -10.21, 19.374], [-10.093, -8.9, 19.382], [-7.687, -4.81, 19.412], [-4.32, -3.396, 19.401], [-0.961, -2.089, 19.384], [-6.726, -7.485, 19.395], [-3.36, -6.159, 19.382], [-7.47, -0.069, 20.807], [-7.911, -9.524, 20.838], [-4.553, -8.17, 20.801], [-2.165, -4.127, 20.814], [-6.496, -2.759, 20.849], [-3.095, -1.339, 20.813], [-8.914, -6.87, 20.839], [-5.492, -5.421, 20.847], [-5.283, -0.702, 22.284], [-5.719, -10.178, 22.312], [-10.13, -8.938, 22.315], [-7.699, -4.838, 22.318], [-4.28, -3.351, 22.324], [-0.999, -2.109, 22.316], [-6.704, -7.453, 22.309], [-3.357, -6.147, 22.316]]}, "structure_relaxed_in_r2scan": {"lattice_angstrom": [[-7.693, 0.0, 0.0], [-3.846, -10.879, 0.0], [3.28, -1.404, 39.262]], "species": ["Ta", "Ta", "Ta", "Ta", "Ta", "Ta", "Ta", "Ta", "Pd", "Pd", "Pd", "Pd", "Pd", "Pd", "Pd", "Pd", "Pd", "Pd", "Pd", "Pd", "Pd", "Pd", "Pd", "Pd", "Si", "Si", "Si", "Si", "Si", "Si", "Pd", "Pd", "Si", "Si", "Si", "Si", "Si", "Si", "Si", "Si", "Si", "Si", "Si", "Si", "Si", "Si", "Si", "Si", "Si", "Si", "Si", "Si", "Si", "Si", "Si", "Si", "Si", "Si", "Si", "Si", "Si", "Si", "Si", "Si", "Si", "Si", "Si", "Si", "Si", "Si", "Si", "Si", "Si", "Si", "Si", "Si", "Si", "Si", "Si", "Si", "Si", "Si", "Si", "Si", "Si", "Si", "Si", "Si", "Si", "Si", "Si", "Si", "Si", "Si", "Si", "Si", "Si", "Si", "Si", "Si", "Si", "Si", "Si", "Si", "Si", "Si", "Si", "Si", "Si", "Si", "Si", "Si", "Pd", "Si", "Si", "Si", "Si", "Si", "Pd", "Pd", "Si", "Si", "Si", "Si", "Si", "Si", "Pd", "Pd", "Pd", "Pd", "Pd", "Pd", "Si", "Si", "Pd", "Pd", "Pd", "Pd", "Pd", "Pd", "Pd", "Pd", "Ta", "Ta", "Ta", "Ta", "Ta", "Ta", "Ta", "Ta", "Pd", "Pd", "Pd", "Pd", "Pd", "Pd", "Pd", "Pd", "Pd", "Pd", "Pd", "Pd", "Pd", "Pd", "Pd", "Pd", "Ta", "Ta", "Ta", "Ta", "Ta", "Ta", "Ta", "Ta", "Pd", "Pd", "Pd", "Pd", "Pd", "Pd", "Pd", "Pd", "Pd", "Pd", "Pd", "Pd", "Pd", "Pd", "Pd", "Pd"], "cartesian_positions_angstrom": [[-7.831, -6.71, -15.599], [-5.442, -2.788, -15.585], [-10.264, -10.714, -15.5], [-6.862, -9.652, -15.511], [-4.495, -5.589, -15.474], [-8.776, -3.905, -15.456], [-3.512, -8.106, -15.497], [-2.074, -1.382, -15.489], [-8.885, -8.699, -14.095], [-4.386, -0.788, -14.094], [-4.723, -10.18, -14.047], [-2.138, -5.975, -14.076], [-7.414, -1.921, -14.045], [-5.867, -7.57, -14.044], [-6.627, -4.755, -14.039], [-3.452, -3.527, -14.05], [-2.102, -1.414, -12.759], [-3.487, -8.055, -12.772], [-6.983, -9.629, -12.352], [-10.151, -10.72, -12.388], [-8.711, -3.967, -12.201], [-4.562, -5.53, -12.113], [-5.711, -2.905, -11.922], [-7.567, -6.616, -11.915], [-2.248, -6.092, -11.726], [-9.081, -8.544, -11.631], [-4.225, -0.963, -11.638], [-3.308, -3.373, -11.685], [-7.692, -1.621, -11.582], [-5.554, -7.875, -11.554], [-3.49, -7.444, -10.113], [-1.94, -2.057, -10.108], [-5.877, -3.93, -9.767], [-7.603, -5.561, -9.76], [-7.707, -0.063, -9.711], [-5.703, -9.464, -9.73], [-9.6, -9.551, -9.556], [-7.637, -10.874, -9.55], [-1.859, -4.265, -9.418], [-3.958, -5.253, -9.458], [-5.783, -2.696, -7.743], [-7.676, -6.822, -7.751], [-5.799, -8.229, -7.689], [-7.657, -1.289, -7.668], [-9.639, -8.124, -7.667], [-3.822, -1.391, -7.646], [-1.854, -2.68, -7.608], [-3.922, -6.828, -7.635], [-9.612, -9.508, -5.756], [-5.784, -9.539, -5.75], [-5.78, -4.056, -5.802], [-1.896, -4.112, -5.751], [-7.668, -5.469, -5.804], [-3.858, -5.415, -5.76], [-3.857, -0.0, -5.749], [0.009, 0.031, -5.74], [-7.693, -6.8, -3.846], [-3.846, -6.8, -3.846], [-3.846, -1.36, -3.846], [-7.693, -1.36, -3.846], [-5.77, -2.72, -3.846], [-1.923, -2.72, -3.846], [-5.77, -8.159, -3.846], [-9.616, -8.159, -3.846], [-5.77, -4.08, -1.923], [-1.923, -4.08, -1.923], [-5.77, -9.519, -1.923], [-9.616, -9.519, -1.923], [-3.846, 0.0, -1.923], [0.0, 0.0, -1.923], [-3.846, -5.44, -1.923], [-7.693, -5.44, -1.923], [-3.846, -1.36, 0.0], [-7.693, -1.36, 0.0], [-3.846, -6.8, 0.0], [-7.693, -6.8, 0.0], [-5.77, -8.159, 0.0], [-9.616, -8.159, 0.0], [-1.923, -2.72, 0.0], [-5.77, -2.72, 0.0], [-5.77, -9.519, 1.923], [-9.616, -9.519, 1.923], [-1.923, -4.08, 1.923], [-5.77, -4.08, 1.923], [-3.846, -5.44, 1.923], [-7.693, -5.44, 1.923], [0.0, 0.0, 1.923], [-3.846, 0.0, 1.923], [-3.846, -6.8, 3.846], [-7.693, -6.8, 3.846], [-7.693, -1.36, 3.846], [-3.846, -1.36, 3.846], [-1.923, -2.72, 3.846], [-5.77, -2.72, 3.846], [-9.616, -8.159, 3.846], [-5.77, -8.159, 3.846], [-1.942, -4.078, 5.789], [-5.766, -4.056, 5.797], [-9.624, -9.506, 5.759], [-5.79, -9.532, 5.771], [-0.011, 0.008, 5.77], [-3.86, -0.01, 5.782], [-7.697, -5.403, 5.745], [-3.859, -5.443, 5.768], [-9.626, -8.051, 7.615], [-3.798, -1.434, 7.664], [-7.736, -1.423, 7.641], [-5.755, -2.75, 7.777], [-7.675, -6.715, 7.684], [-5.813, -8.138, 7.672], [-1.923, -2.842, 7.794], [-3.904, -6.769, 7.716], [-4.618, -5.054, 9.202], [-9.614, -9.653, 9.321], [-3.975, -10.832, 9.526], [-3.768, -0.067, 9.596], [-7.523, -5.42, 9.666], [-5.82, -9.315, 9.743], [-1.812, -3.799, 10.034], [-6.447, -3.239, 10.102], [-3.568, -6.368, 10.791], [-4.13, -3.551, 10.975], [-0.654, -1.89, 10.994], [-5.393, -1.128, 11.127], [-6.856, -7.418, 11.117], [-10.032, -8.441, 11.234], [-8.962, -6.218, 11.568], [-3.013, -1.544, 11.679], [-7.838, -9.534, 11.777], [-4.709, -8.226, 11.872], [-5.61, -5.429, 11.937], [-11.21, -10.787, 12.032], [-2.122, -4.077, 12.496], [-6.477, -3.065, 12.506], [-0.873, -2.057, 13.486], [-4.283, -3.443, 13.514], [-5.832, -10.304, 13.566], [-5.181, -0.777, 13.521], [-3.357, -6.154, 13.514], [-6.884, -7.497, 13.55], [-9.992, -8.781, 13.568], [-7.736, -4.789, 13.679], [-4.593, -8.236, 14.948], [-5.512, -5.509, 14.987], [-7.425, 0.013, 14.948], [-3.094, -1.436, 15.043], [-7.904, -9.569, 15.052], [-6.479, -2.726, 15.155], [-2.158, -4.114, 15.171], [-8.921, -6.803, 15.128], [-5.746, -10.235, 16.436], [-10.109, -8.878, 16.425], [-6.707, -7.498, 16.437], [-4.342, -3.443, 16.464], [-0.941, -2.043, 16.454], [-5.269, -0.692, 16.435], [-3.413, -6.188, 16.446], [-7.648, -4.794, 16.502], [-7.442, -0.038, 17.964], [-7.919, -9.531, 17.943], [-4.563, -8.2, 17.964], [-2.17, -4.128, 17.979], [-6.481, -2.738, 17.994], [-3.112, -1.375, 17.953], [-8.904, -6.847, 17.953], [-5.502, -5.461, 18.005], [-5.277, -0.698, 19.41], [-5.763, -10.201, 19.368], [-10.085, -8.915, 19.398], [-7.682, -4.82, 19.426], [-4.319, -3.384, 19.421], [-0.959, -2.107, 19.386], [-6.73, -7.472, 19.402], [-3.358, -6.162, 19.395], [-7.489, -0.092, 20.813], [-7.897, -9.524, 20.834], [-4.557, -8.176, 20.806], [-2.168, -4.14, 20.823], [-6.506, -2.765, 20.854], [-3.077, -1.322, 20.814], [-8.921, -6.887, 20.844], [-5.483, -5.411, 20.853], [-5.28, -0.704, 22.307], [-5.706, -10.171, 22.357], [-10.145, -8.955, 22.338], [-7.704, -4.846, 22.35], [-4.262, -3.34, 22.353], [-1.019, -2.132, 22.36], [-6.699, -7.448, 22.338], [-3.359, -6.155, 22.346]]}}], "notes_on_the_results": {"notes": ["at hole barriers under 0.25 eV the Fermi level is inside r²SCAN's own valence band, whose holes may hold the barrier up", "in all of its cells the two crystals have mixed, so the interface isn't abrupt: the barrier there is that of the mixed layer found, and not of the contact's own crystal and face, and the interface energy includes the heat of that reaction, as far as this thin cell and short search let it go", "the search could add or remove atoms at the chemical potentials given, as if from a reservoir, and the interface energy includes what that gained; had the two crystals been their only source, with pure elements left over, the same cells would give 0.57 J/m², or less if those elements reacted in turn"]}, "run_times": ["structure search with the learned potential PET-MAD, 4 runs (102 to 227 atoms): 389 to 942 s each on 16 vCPUs (AMD EPYC, Intel Xeon).", "r²SCAN relaxation in our DFT code, 4 runs (102 to 227 atoms): 108 to 288 s each on 16 vCPUs (AMD EPYC).", "r²SCAN single point in our DFT code (227 atoms): 266 s on 60 vCPUs (AMD EPYC).", "r²SCAN single point in our DFT code, 2 runs (102 to 139 atoms): 127 to 212 s each on 16 vCPUs (AMD EPYC).", "r²SCAN single point in our DFT code (190 atoms): 364 s on 60 vCPUs (AMD EPYC)."]}